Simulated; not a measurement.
{"formula": "Ti4AuInC2", "space_group": "P-6m2", "property": "relaxed structure and formation energy", "method": {"name": "r²SCAN", "program": "dft", "known_error": "On alloys and other crystals with few anions or none in our tests, it missed measured formation enthalpies by 0.05 eV per atom and volumes by 1.5% on average. Its competing phases and elements may have used any of our builds. Put on one zero, their energies agreed within 0.13 meV per atom in nine of ten, but about one magnetic run in fifty ended in another state."}, "notes": ["A learned potential took the relaxation's first steps, and DFT finished it. No distortion of lower symmetry was looked for, except any that an order of spins or orbitals brings, so the crystal may be unstable against one.", "The values with spin–orbit coupling rest on a further run, with no atom moved and the spins started along c. All the others leave it out.", "The hull is built from a list of measured and predicted phases of these elements, in the same method. Most of those were relaxed by a learned potential and then loosely by DFT, which in a few left the potential's cell as it was.", "In our tests the cohesive energies of 22 transition metals missed by 0.4 eV per atom on average, and a compound carries its elements' errors in proportion.", "The states at the Fermi level are averaged over about 0.1 eV.", "A label such as Ti1 counts that element's sites, in the structure's order.", "Our list of phases has no other structure of this formula, so none was compared."], "caution": "Some of these results are doubtful; see the notes after them.", "values": {"formation_energy_eV_per_atom": -0.755, "energy_above_hull_meV_per_atom": 33, "cohesive_energy_eV_per_atom": 5.73, "band_gap_eV": 0.0, "states_at_fermi_level_per_eV_per_atom": 0.61, "unenhanced_sommerfeld_coefficient_mJ_per_K2_per_mol_of_atoms": 1.43, "density_g_per_cm3": 7.59, "volume_Å3_per_atom": 14.43, "magnetic_order": "ferromagnetic", "kind_of_order_is_decided_in_this_method": false, "net_moment_μB_per_formula_unit": 0.49, "formation_energy_with_spin_orbit_eV_per_atom": -0.762, "band_gap_with_spin_orbit_eV": 0.0, "states_at_fermi_level_with_spin_orbit_per_eV_per_atom": 0.73, "dimensions_of_bonding": 3, "is_polar": false, "nearest_neighbours_Å": {"Ti–C": 2.11, "Ti–Au": 2.86, "Ti–In": 3.02}, "neighbours": {"Ti1": "3 C at 2.11 Å, 9 Ti (3 at 2.89 and 6 at 3.10 Å) and 3 In at 3.02 Å", "Ti2": "3 C at 2.13 Å, 3 Au at 2.86 Å and 9 Ti (3 at 2.89 and 6 at 3.10 Å)", "Au": "6 Ti at 2.86 Å and 6 Au at 3.10 Å [anticuboctahedron]", "In": "6 Ti at 3.02 Å and 6 In at 3.10 Å [anticuboctahedron]", "C": "6 Ti (3 at 2.11 and 3 at 2.13 Å) [CTi₆ octahedron, angles 86 to 94°]"}, "lowest_mixture_of_other_formulas": [{"formula": "Ti3InC2", "space_group": "P6_3/mmc", "share_of_atoms": 0.5, "formation_energy_eV_per_atom": -0.887, "structure_is_by_analogy": true}, {"formula": "Ti3AuC", "space_group": "Pm-3m", "share_of_atoms": 0.208, "formation_energy_eV_per_atom": -0.721, "structure_is_from": "Alexandria"}, {"formula": "Ti2InC", "space_group": "P6_3/mmc", "share_of_atoms": 0.167, "formation_energy_eV_per_atom": -0.794, "structure_is_from": "the Materials Project"}, {"formula": "TiAu2", "space_group": "Cmcm", "share_of_atoms": 0.125, "formation_energy_eV_per_atom": -0.489, "structure_is_from": "our own calculations"}], "energy_above_that_mixture_meV_per_atom": 33}, "structure": {"cell": {"a": 3.1, "c": 13.869}, "sites": [["Ti", "2g", 0, 0, 0.3249], ["Ti", "2h", "1/3", "2/3", 0.1609], ["Au", "1a", 0, 0, 0], ["In", "1d", "1/3", "2/3", 0.5], ["C", "2i", "2/3", "1/3", 0.2442]], "relaxed_in": "r²SCAN", "before_relaxation": {"source": "a calculated one from the Open Quantum Materials Database", "space_group": "P-6m2", "cell": {"a": 3.108, "c": 13.943}, "sites": [["Ti", "2g", 0, 0, 0.3257], ["Ti", "2h", "1/3", "2/3", 0.1619], ["Au", "1a", 0, 0, 0], ["In", "1d", "1/3", "2/3", 0.5], ["C", "2i", "2/3", "1/3", 0.2448]]}}, "notes_on_the_results": {"notes": ["Through its 3 C, each Ti shares edges with 3 Ti, and corners with 9 Ti (Ti–C–Ti 93 to 179°). That count leaves out Au and In.", "The formation energy is relative to ω-Ti (lower in r²SCAN than its usual form), fcc Au, tetragonal In and graphite.", "The magnetic order is undecided, since a rougher run with opposed spins, which are slight within the atomic spheres, ended near or below parallel spins and wasn't followed up. DFT often gives a metal weak moments that the real one lacks, so this one's may not be real."]}, "run_times": {"relaxation_and_ground_state": ["The learned potential PET-MAD, first guess at the structure, which DFT may not use (8 atoms): 9 s on 4 vCPUs (Intel Xeon).", "r²SCAN single point, 11 runs: from 13 s (8 atoms, 363 k-points, light settings) to 77 s (16 atoms, 242 k-points, spin-polarised, light settings) on 4 vCPUs (Intel Xeon), summing to 7.0 min.", "r²SCAN single point, 2 runs (16 atoms, spin-polarised, light settings): 39 s (216 k-points) and 52 s (288 k-points) on 16 vCPUs (Intel Xeon).", "r²SCAN relaxation, 2 runs (8 atoms): 11 s (1,024 k-points, 3 steps) and 30 s (432 k-points, spin-polarised, 5 steps) on 16 vCPUs (Intel Xeon).", "r²SCAN single point with band energies (8 atoms, 1,024 k-points, bands at 164 k-points, spin-polarised): 28 s on 16 vCPUs (Intel Xeon).", "r²SCAN single point with density of states (8 atoms, 300 k-points, 2,400-point k-mesh for the density of states, spin-polarised): 9 s on 16 vCPUs (AMD EPYC).", "r²SCAN+SOC single point with density of states (8 atoms, 300 k-points, 2,400-point k-mesh for the density of states): 47 s on 16 vCPUs (Intel Xeon).", "Together these used 86 vCPU-minutes."]}}